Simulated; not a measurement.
{"material": "amorphous SiO₂/largely crystalline HfO₂ with an oxide layer of Pr, at 3.6×10¹⁴ cations/cm²", "family": "thinner and thicker dipole layers between amorphous silica and largely crystalline hafnia", "design": {"dopant": "Pr", "codopant": null, "share": 50, "cations": 4}, "added_cations_1e14_per_cm2": {"Pr": 3.63}, "method": "Learned potentials made this structure. NEP89 quenched the two films, and PET-MAD relaxed them, and then, with every mass set to 25 u, melted the middle of the stack at 5000 K, held it at 3200 K for 4.5 ps, cooled it to 1400 K in 9 ps and then to 100 K, and relaxed it. r²SCAN in our DFT code at 500 eV (PAW, Γ point, dipole correction) then relaxed it for up to 12 steps, towards 0.12 eV/Å. Atoms tagged 0 stayed where the potentials put them, and those tagged 2 moved as one body. The undoped stacks' and crystalline oxides' values were calculated beforehand in our DFT code, with the same PAW files. A threshold shift is the vacuum step of a blank, which is the same stack with a layer of HfO₂, less this stack's. The learned potential is poor for open 4f shells, so it melted La in place of Pr, and only the DFT relaxation tells the two apart. There Pr is trivalent, with its 4f electrons held in the core, so their levels are left out of the gap. The blank's layer has as many cations as this one. What HSE06 adds to the blank is taken from a blank with eight. No cell was tested for whether bonds still join the silica to the hafnia.", "check_against_measurements": "At this dose the method failed its check. With La, Al and Y, mean shifts from the blank were 0.165 V off, where predicting no shift gives 0.166, though the three came out in the measured order. From the stack with no layer, which wasn't the check's zero, they were 0.05 V off. The measured values were interpolated or scaled from other doses, and the other elements and quantities are unchecked at this one. No measured shift was compared for Pr.", "limits": "There is no silicon channel, gate metal or fixed charge, and the layer was put at the interface by hand. The potentials have no explicit long-range electrostatics. PET-MAD's energies favour large dipoles more than r²SCAN's do, so it probably exaggerates differences between layers. The slab's free faces can set its gap. The melt's height is fixed by an assumed volume for each oxide, which the added thickness mostly repeats.", "note": "This is one small glass. Its step scatters from glass to glass by 0.6 to 1.2 V, depending on the layer, so only the mean of many is a prediction. A state's shares are as our DFT code divides it among the atoms, and another division would give other shares.", "caution": "Some of these results are doubtful; see the notes after them.", "zero_of_the_shifts": "The blank only adds HfO₂ to HfO₂, which should shift nothing, yet its vacuum step lies 0.21 ± 0.05 V from that of the stack with no layer, for an unknown cause. So the zero of these shifts is unsure by about that much, and those from the blank were mostly more negative than the measured ones.", "threshold_shift_of_all_cells_V": {"mean": -0.309, "standard_error": 0.072, "cells": 127, "mean_from_the_stack_with_no_layer": -0.095}, "r2SCAN": {"vacuum_step_hafnia_less_silica_eV": -1.98, "slab_gap_eV": 4.015, "highest_filled_state_shares": {"O": 0.95, "Si": 0.03, "Hf": 0.0, "Pr": 0.02}, "lowest_empty_state_shares": {"O": 0.41, "Si": 0.0, "Hf": 0.58, "Pr": 0.01}, "threshold_shift_V": 0.142, "largest_force_left_eV_per_angstrom": 0.449, "dopants": {"Pr": {"effective_coordination_number": 5.45, "oxygen_bond_angstrom": 2.411, "share_of_its_oxygens_on_Si": 0.42, "share_of_its_oxygens_on_Hf": 0.74}}, "Si_O_Si_bridges": 43, "oxygens_on_one_Si": 10, "O_O_bonds": 0}, "structure_from_the_learned_potentials": {"cell_angstrom": [10.5, 10.5, 28.0], "elements": "O Si Si O O Si Si O O Si O O O O O O Si Si O O O O O Si O O O O O Si O O Si Si Si O O O O O Si O Si O O Si O Si O O O O O O Si Si Si O Si O Si O O O O O Si Si Si O O O O O O O Hf O O Hf Hf O Hf O Hf O O Hf O O O Hf O O Hf O Hf O O Hf O O O O Hf O O O Hf Hf O O O Hf O Hf O Hf O O O Hf O Hf O Hf O O O Hf O O Hf O O Hf O Hf O O O Hf O O Pr O O O O O O Pr Pr Pr", "tags": "0111011010010010000011001111000001011000110100110100011000110100110110001221211212112121121222211112112222122112222121112112211212111221221121221111111111", "positions_angstrom": [[3.617, 1.126, 7.368], [10.445, 0.076, 11.584], [7.64, 0.868, 11.739], [7.806, 0.849, 10.106], [2.63, 7.328, 5.541], [5.898, 6.048, 12.377], [10.218, 7.613, 15.165], [6.095, 4.151, 5.778], [4.908, 9.417, 17.781], [1.507, 3.139, 6.164], [9.418, 0.23, 5.995], [0.758, 6.443, 10.687], [2.141, 4.634, 5.925], [0.182, 6.115, 5.987], [5.947, 3.025, 10.202], [10.441, 2.784, 5.832], [6.279, 2.517, 5.968], [1.749, 6.162, 6.317], [7.219, 9.412, 6.847], [8.988, 1.961, 7.918], [8.943, 7.554, 16.306], [6.485, 10.425, 12.302], [2.459, 2.173, 5.267], [8.832, 9.543, 6.948], [9.069, 0.412, 12.377], [2.007, 8.478, 9.878], [8.844, 6.179, 11.189], [2.262, 7.743, 12.389], [9.32, 8.074, 6.552], [2.61, 7.685, 8.637], [4.846, 8.746, 6.308], [6.202, 2.205, 7.567], [6.778, 5.261, 6.769], [3.827, 8.199, 12.495], [9.443, 6.507, 6.923], [10.367, 0.996, 10.188], [7.3, 2.398, 12.216], [1.699, 2.822, 7.759], [9.465, 6.393, 8.555], [7.808, 2.2, 5.517], [8.879, 6.107, 12.818], [4.434, 8.504, 11.012], [3.26, 8.761, 6.084], [9.667, 4.787, 13.315], [5.09, 1.649, 5.252], [9.194, 1.832, 6.293], [2.729, 1.876, 9.906], [1.227, 7.902, 11.154], [9.324, 9.931, 8.446], [10.295, 4.167, 10.074], [3.969, 6.852, 8.95], [2.619, 8.9, 7.562], [6.53, 4.688, 8.268], [0.048, 8.974, 11.429], [5.821, 2.999, 11.814], [3.077, 2.262, 8.395], [6.088, 8.315, 7.214], [6.265, 6.781, 6.724], [9.924, 5.716, 10.023], [1.173, 0.729, 12.361], [3.602, 1.123, 5.737], [4.673, 2.073, 12.451], [8.343, 5.433, 6.424], [1.749, 6.509, 7.925], [3.812, 9.542, 13.38], [0.762, 6.383, 15.657], [5.746, 3.326, 8.646], [9.099, 0.881, 9.135], [5.123, 7.522, 9.922], [5.972, 8.356, 8.847], [3.092, 10.142, 5.234], [4.138, 3.494, 8.495], [1.571, 2.665, 19.182], [0.221, 7.851, 20.742], [0.269, 9.602, 22.697], [6.809, 2.54, 19.184], [1.635, 9.601, 21.222], [6.572, 5.97, 19.035], [3.727, 1.434, 15.0], [6.884, 2.594, 21.241], [5.577, 4.131, 18.645], [5.473, 0.849, 20.752], [0.621, 0.993, 18.481], [4.445, 2.751, 17.572], [9.476, 4.345, 22.333], [6.085, 9.948, 15.136], [8.328, 9.598, 22.762], [0.138, 4.27, 18.625], [0.433, 9.018, 15.45], [7.995, 4.344, 20.954], [1.43, 5.877, 18.924], [6.884, 6.095, 21.24], [3.071, 9.599, 22.756], [8.33, 6.098, 22.762], [1.635, 2.6, 21.219], [1.696, 9.806, 19.145], [4.842, 7.402, 18.454], [5.532, 4.475, 12.434], [7.288, 6.223, 13.2], [6.887, 9.596, 21.236], [1.446, 3.091, 13.86], [3.615, 4.837, 15.574], [5.514, 2.594, 22.713], [5.468, 4.344, 20.754], [1.634, 6.101, 21.222], [2.75, 7.851, 20.938], [6.588, 4.251, 16.916], [7.998, 7.846, 20.949], [9.474, 7.847, 22.332], [2.496, 5.718, 16.929], [3.012, 7.581, 17.528], [5.47, 7.84, 20.754], [8.329, 2.594, 22.766], [9.476, 0.848, 22.331], [5.515, 6.092, 22.713], [0.156, 4.101, 14.919], [0.218, 4.349, 20.741], [6.666, 9.421, 16.84], [7.094, 9.73, 19.053], [4.736, 6.963, 13.076], [0.271, 2.6, 22.698], [4.535, 3.099, 15.6], [1.101, 4.14, 16.862], [4.217, 4.348, 22.334], [5.513, 9.596, 22.703], [7.863, 5.974, 17.166], [9.622, 7.316, 13.674], [2.752, 0.848, 20.936], [9.304, 5.791, 18.48], [4.217, 7.847, 22.334], [4.111, 5.482, 18.282], [1.887, 0.901, 17.031], [8.102, 0.933, 18.77], [2.748, 4.353, 20.938], [0.27, 6.098, 22.699], [5.135, 0.476, 13.676], [0.223, 0.854, 20.74], [4.218, 0.847, 22.333], [6.284, 7.412, 17.001], [7.424, 0.976, 16.914], [8.001, 0.847, 20.946], [7.898, 2.746, 15.934], [3.072, 2.599, 22.749], [3.072, 6.101, 22.754], [1.373, 0.754, 14.703], [9.628, 10.18, 18.238], [6.296, 2.498, 14.826], [9.536, 2.438, 18.335], [9.698, 2.289, 15.22], [8.832, 4.602, 16.006], [5.964, 6.449, 10.79], [1.359, 2.936, 11.268], [0.378, 8.035, 18.195], [3.773, 0.709, 18.495]]}, "structure_after_r2SCAN": {"cell_angstrom": [10.5, 10.5, 28.0], "elements": "O Si Si O O Si Si O O Si O O O O O O Si Si O O O O O Si O O O O O Si O O Si Si Si O O O O O Si O Si O O Si O Si O O O O O O Si Si Si O Si O Si O O O O O Si Si Si O O O O O O O Hf O O Hf Hf O Hf O Hf O O Hf O O O Hf O O Hf O Hf O O Hf O O O O Hf O O O Hf Hf O O O Hf O Hf O Hf O O O Hf O Hf O Hf O O O Hf O O Hf O O Hf O Hf O O O Hf O O Pr O O O O O O Pr Pr Pr", "tags": "0111011010010010000011001111000001011000110100110100011000110100110110001221211212112121121222211112112222122112222121112112211212111221221121221111111111", "positions_angstrom": [[3.617, 1.126, 7.368], [10.304, -0.042, 11.489], [7.555, 0.898, 11.572], [7.716, 0.927, 9.961], [2.63, 7.328, 5.541], [5.889, 6.141, 12.394], [10.2, 7.542, 14.969], [6.095, 4.151, 5.778], [4.997, 9.159, 17.206], [1.507, 3.139, 6.164], [9.418, 0.23, 5.995], [0.71, 6.355, 10.708], [2.141, 4.634, 5.925], [0.182, 6.115, 5.987], [5.838, 3.073, 10.252], [10.441, 2.784, 5.832], [6.279, 2.517, 5.968], [1.749, 6.162, 6.317], [7.219, 9.412, 6.847], [8.988, 1.961, 7.918], [8.819, 7.476, 16.023], [6.29, 10.518, 11.975], [2.459, 2.173, 5.267], [8.832, 9.543, 6.948], [8.905, 0.28, 12.23], [1.948, 8.431, 9.873], [8.774, 6.051, 11.132], [2.17, 7.792, 12.378], [9.32, 8.074, 6.552], [2.61, 7.685, 8.637], [4.846, 8.746, 6.308], [6.202, 2.205, 7.567], [6.778, 5.261, 6.769], [3.749, 8.213, 12.454], [9.443, 6.507, 6.923], [10.29, 0.971, 10.159], [7.333, 2.414, 12.143], [1.699, 2.822, 7.759], [9.465, 6.393, 8.555], [7.808, 2.2, 5.517], [8.823, 6.069, 12.747], [4.372, 8.518, 10.987], [3.26, 8.761, 6.084], [9.444, 4.716, 13.382], [5.09, 1.649, 5.252], [9.194, 1.832, 6.293], [2.78, 1.81, 9.893], [1.135, 7.842, 11.116], [9.324, 9.931, 8.446], [10.233, 4.1, 9.982], [3.969, 6.852, 8.95], [2.619, 8.9, 7.562], [6.53, 4.688, 8.268], [-0.107, 8.864, 11.298], [5.851, 3.067, 11.87], [3.077, 2.262, 8.395], [6.088, 8.315, 7.214], [6.265, 6.781, 6.724], [9.89, 5.646, 9.981], [1.071, 0.558, 12.215], [3.602, 1.123, 5.737], [4.748, 2.267, 12.782], [8.343, 5.433, 6.424], [1.749, 6.509, 7.925], [3.759, 9.562, 13.357], [0.686, 6.366, 15.616], [5.746, 3.326, 8.646], [9.056, 0.88, 9.085], [5.104, 7.542, 9.914], [5.972, 8.356, 8.847], [3.092, 10.142, 5.234], [4.138, 3.494, 8.495], [1.405, 2.391, 18.749], [0.17, 7.529, 20.312], [0.218, 9.28, 22.267], [6.791, 2.227, 18.706], [1.584, 9.278, 20.792], [6.639, 5.65, 18.653], [3.904, 1.122, 15.037], [6.833, 2.272, 20.81], [5.567, 3.864, 18.209], [5.422, 0.526, 20.322], [0.56, 0.664, 18.105], [4.419, 2.635, 17.124], [9.425, 4.022, 21.902], [6.381, 9.426, 14.607], [8.277, 9.276, 22.332], [0.013, 4.03, 18.11], [0.41, 8.95, 15.212], [7.944, 4.021, 20.524], [1.421, 5.524, 18.523], [6.833, 5.772, 20.81], [3.02, 9.276, 22.326], [8.279, 5.776, 22.332], [1.584, 2.277, 20.789], [1.719, 9.541, 18.715], [4.827, 7.235, 18.046], [5.66, 4.546, 12.526], [7.279, 6.406, 13.188], [6.836, 9.274, 20.806], [1.464, 2.899, 13.583], [3.654, 4.678, 15.205], [5.463, 2.272, 22.283], [5.417, 4.021, 20.324], [1.583, 5.778, 20.792], [2.699, 7.529, 20.508], [6.598, 4.058, 16.447], [7.948, 7.524, 20.519], [9.423, 7.524, 21.902], [2.54, 5.474, 16.623], [2.996, 7.375, 17.191], [5.419, 7.517, 20.323], [8.278, 2.271, 22.336], [9.425, 0.525, 21.901], [5.464, 5.77, 22.283], [0.123, 3.746, 14.678], [0.168, 4.027, 20.31], [6.873, 8.957, 16.361], [7.056, 9.283, 18.679], [4.661, 6.993, 13.057], [0.22, 2.278, 22.268], [4.666, 2.987, 15.101], [1.189, 3.886, 16.462], [4.166, 4.026, 21.904], [5.462, 9.274, 22.273], [7.888, 5.74, 16.955], [9.715, 7.251, 13.456], [2.701, 0.526, 20.506], [9.339, 5.761, 18.274], [4.166, 7.525, 21.904], [4.145, 5.287, 17.935], [1.786, 0.672, 16.624], [8.052, 0.481, 18.418], [2.697, 4.03, 20.508], [0.219, 5.776, 22.268], [5.34, 0.341, 13.672], [0.172, 0.532, 20.31], [4.168, 0.524, 21.903], [6.246, 7.029, 16.615], [7.443, 0.48, 16.551], [7.95, 0.524, 20.516], [8.0, 2.377, 15.926], [3.021, 2.277, 22.319], [3.02, 5.779, 22.323], [1.73, 0.298, 14.371], [9.595, 9.786, 17.952], [6.438, 2.014, 14.732], [9.408, 2.031, 17.844], [9.596, 2.056, 14.866], [9.101, 4.181, 16.32], [5.935, 6.484, 10.804], [1.242, 2.779, 11.143], [0.416, 7.709, 17.869], [3.774, 0.481, 17.758]]}, "notes_on_the_results": {"known_limit": "Where our DFT code holds a lanthanide's 4f shell in the core, it uses pslibrary's PAW files with an added f projector. That projector was set by agreement with VASP, so a repeat in VASP isn't wholly independent. "}, "run_times": ["melt and quench of 2 cells with the learned potential PET-MAD, 64 runs (154 atoms): 2,975 to 7,373 s each on 4 vCPUs (AMD EPYC, Intel Xeon).", "r²SCAN relaxation in our DFT code, 128 runs (154 atoms): 126 to 710 s each on 16 vCPUs (AMD EPYC, Intel Xeon).", "HSE06 single point in our DFT code, 4 runs (154 atoms): 412 to 942 s each on 16 vCPUs (AMD EPYC, Intel Xeon)."]}